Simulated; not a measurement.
{"material": "amorphous SiO₂/largely crystalline HfO₂ with an oxide layer of 75% Ag and 25% Ti", "family": "dipole layers between amorphous silica and largely crystalline hafnia", "design": {"dopant": "Ag", "codopant": "Ti", "share": 25}, "added_cations_1e14_per_cm2": {"Ag": 5.44, "Ti": 1.81}, "method": "Learned potentials made this structure. NEP89 quenched the two films, and PET-MAD relaxed them, and then, with every mass set to 25 u, melted the middle of the stack at 5000 K, held it at 3200 K for 4.5 ps, cooled it to 1400 K in 9 ps and then to 100 K, and relaxed it. r²SCAN at 500 eV (PAW, Γ point, dipole correction) then relaxed it for up to 12 steps, towards 0.12 eV/Å. Atoms tagged 0 stayed where the potentials put them, and those tagged 2 moved as one body. The undoped stacks' and crystalline oxides' values were calculated beforehand in the DFT code, with the same PAW files. A threshold shift is the vacuum step of a blank, which is the same stack with a layer of HfO₂, less this stack's.", "check_against_measurements": "This method missed its check: for six elements, differences between mean shifts were 0.32 V off, where 0.25 was allowed and predicting no change gives 0.44. That supports a large change's direction, and not its size. The other quantities are unchecked. No measured shift was compared for Ag. Measured with Ti alone, in other stacks: about +0.25 V for 1 nm of its oxide (Maeng et al., Applied Physics Letters 96, 082905, 2010).", "limits": "There is no silicon channel, gate metal or fixed charge, and the layer was put at the interface by hand. The potentials have no explicit long-range electrostatics. PET-MAD's energies favour large dipoles more than r²SCAN's do, so it probably exaggerates differences between layers. The slab's free faces can set its gap. The melt's height is fixed by an assumed volume for each oxide, which the added thickness mostly repeats.", "note": "This is one small glass. Its step scatters from glass to glass by 0.6 to 1.2 V, depending on the layer, so only the mean of many is a prediction. A state's shares are as the DFT code divides it among the atoms, and another division would give other shares.", "zero_of_the_shifts": "The blank only adds HfO₂ to HfO₂, which should shift nothing, yet its vacuum step lies 0.26 ± 0.05 V from that of the stack with no layer, for an unknown cause. So the zero of these shifts is unsure by about that much, and those from the blank were mostly more negative than the measured ones.", "threshold_shift_of_all_cells_V": {"mean": -0.882, "standard_error": 0.079, "cells": 122, "mean_from_the_stack_with_no_layer": -0.603}, "r2SCAN": {"vacuum_step_hafnia_less_silica_eV": -1.09, "slab_gap_eV": 2.197, "highest_filled_state_shares": {"Si": 0.02, "O": 0.4, "Hf": 0.01, "Ti": 0.0, "Ag": 0.57}, "lowest_empty_state_shares": {"Si": 0.04, "O": 0.36, "Hf": 0.03, "Ti": 0.02, "Ag": 0.55}, "threshold_shift_V": -1.002, "largest_force_left_eV_per_angstrom": 0.958, "dopants": {"Ag": {"effective_coordination_number": 3.07, "oxygen_bond_angstrom": 2.276, "share_of_its_oxygens_on_Si": 0.62, "share_of_its_oxygens_on_Hf": 0.38}, "Ti": {"effective_coordination_number": 4.4, "oxygen_bond_angstrom": 1.876, "share_of_its_oxygens_on_Si": 0.56, "share_of_its_oxygens_on_Hf": 0.44}}, "Si_O_Si_bridges": 42, "oxygens_on_one_Si": 12, "O_O_bonds": 0}, "structure_from_the_learned_potentials": {"cell_angstrom": [10.5, 10.5, 29.0], "elements": "Si O Si Si Si O O O O Si O O Si O O O O O Si O O Si O O Si Si O Si O Si O O O O Si O O Si O Si O O O Si Si O Si Si Si O Si O O O Si O O O O O O O O Si O O O O O Si O O O Hf Hf Hf Hf Hf Hf O Hf O Hf O O O O O Hf Hf O O O O Hf O O O Hf O O O O O Hf O O O O Hf Hf Hf Hf O O O O O O O O Hf O Hf O O O Hf O O O O Hf O O O O Hf O Hf O O Hf O Ti Ag Ag Ag O Ag O O O O Ti O Ag Ag O", "tags": "111101100011101111100011001001100010010001111001001111000110010000110111121221211111212122211222211112121211212212112211112112211122112222221222111111111111111", "positions_angstrom": [[8.029, 8.618, 12.493], [8.363, 10.17, 12.301], [5.66, 7.83, 14.58], [2.23, 7.173, 9.688], [8.864, 7.868, 6.573], [10.491, 1.172, 12.074], [1.34, 5.96, 10.282], [5.533, 2.681, 6.91], [7.373, 4.471, 6.27], [2.384, 2.802, 9.126], [5.17, 7.118, 11.639], [9.47, 4.499, 10.449], [5.152, 5.431, 11.938], [10.433, 10.126, 8.801], [4.759, 9.96, 10.701], [8.767, 1.119, 10.03], [7.935, 8.065, 10.943], [3.241, 1.624, 9.924], [7.382, 7.539, 9.487], [9.747, 3.645, 5.621], [7.304, 3.575, 8.714], [9.928, 2.061, 6.001], [4.163, 5.056, 13.079], [9.235, 7.731, 13.199], [4.35, 5.27, 9.03], [6.373, 3.944, 7.42], [2.922, 8.296, 10.696], [0.784, 9.171, 7.789], [3.167, 4.187, 8.911], [9.89, 4.775, 15.686], [0.69, 4.471, 12.4], [6.188, 0.344, 5.891], [8.029, 0.079, 7.737], [1.421, 7.861, 8.474], [0.6, 4.552, 10.822], [2.064, 2.247, 7.662], [4.922, 0.519, 8.244], [6.366, 2.7, 11.942], [10.311, 8.581, 6.652], [8.949, 4.845, 6.403], [3.718, 6.763, 9.109], [0.09, 6.073, 14.898], [4.152, 8.063, 14.197], [8.433, 4.674, 9.218], [4.726, 0.885, 9.864], [1.906, 10.106, 7.106], [2.13, 1.106, 6.529], [8.957, 1.048, 11.663], [5.07, 1.144, 6.744], [5.334, 5.141, 7.761], [4.682, 8.291, 10.575], [6.77, 8.55, 13.547], [5.761, 1.935, 10.586], [7.502, 5.931, 9.608], [7.746, 10.481, 6.131], [3.649, 1.097, 5.945], [9.071, 6.394, 5.898], [4.932, 4.892, 10.431], [6.5, 4.374, 12.087], [9.815, 1.931, 7.63], [0.899, 1.515, 5.53], [5.371, 2.3, 13.145], [9.45, 4.824, 7.96], [9.256, 0.728, 8.569], [8.181, 7.773, 8.058], [7.981, 8.925, 5.691], [0.484, 3.692, 16.095], [7.913, 2.223, 12.152], [8.751, 1.072, 5.414], [9.937, 7.58, 14.676], [5.858, 8.097, 9.391], [1.125, 3.233, 10.017], [8.862, 3.974, 19.408], [7.078, 9.187, 23.157], [8.875, 7.294, 17.833], [8.828, 6.602, 22.058], [5.326, 1.351, 22.056], [3.602, 4.951, 19.458], [5.326, 6.6, 22.059], [7.59, 8.888, 18.143], [7.116, 5.004, 19.488], [6.911, 0.909, 17.769], [1.904, 2.276, 16.846], [8.86, 0.653, 19.904], [1.825, 10.482, 23.527], [0.373, 1.066, 17.694], [0.081, 5.194, 21.579], [5.367, 3.991, 19.303], [0.077, 9.189, 23.158], [1.826, 6.601, 22.063], [0.073, 10.443, 21.574], [1.816, 9.118, 19.764], [3.436, 8.826, 17.813], [3.575, 10.438, 21.572], [0.077, 3.937, 23.16], [7.078, 2.464, 21.768], [1.824, 2.787, 23.583], [3.241, 1.156, 17.829], [0.139, 4.891, 19.431], [6.266, 6.302, 14.793], [5.28, 1.056, 19.976], [8.828, 8.038, 23.585], [5.608, 0.819, 15.405], [5.326, 10.479, 23.528], [6.962, 10.416, 19.474], [0.078, 7.72, 21.768], [8.565, 4.389, 14.781], [3.371, 2.802, 15.52], [8.825, 10.48, 23.532], [3.55, 10.406, 19.373], [8.828, 1.352, 22.057], [3.577, 9.187, 23.156], [1.865, 7.667, 18.438], [1.826, 8.041, 23.586], [0.278, 6.377, 18.047], [6.121, 3.686, 15.904], [7.079, 10.437, 21.572], [3.576, 7.713, 21.77], [5.305, 9.125, 19.429], [0.017, 8.93, 17.894], [5.359, 6.449, 19.897], [0.045, 10.208, 16.14], [0.076, 2.471, 21.765], [7.023, 10.204, 16.259], [1.866, 3.911, 18.815], [7.078, 7.714, 21.769], [8.824, 5.229, 23.529], [5.199, 7.654, 18.109], [8.906, 5.313, 16.909], [8.835, 7.812, 15.85], [5.327, 2.787, 23.582], [3.573, 5.186, 21.576], [0.25, 0.026, 19.447], [1.824, 1.128, 20.004], [7.074, 5.188, 21.574], [3.576, 2.464, 21.769], [5.325, 5.228, 23.532], [3.575, 3.936, 23.159], [8.828, 2.788, 23.585], [1.824, 1.353, 22.054], [8.781, 0.169, 15.536], [5.327, 8.038, 23.583], [7.077, 3.935, 23.157], [1.826, 5.23, 23.539], [5.045, 2.469, 14.931], [3.033, 9.79, 14.784], [1.087, 2.524, 13.587], [1.597, 10.302, 11.454], [1.482, 0.878, 15.371], [8.719, 4.998, 12.636], [8.714, 6.534, 19.798], [3.563, 6.322, 17.986], [5.88, 8.452, 16.145], [1.887, 6.304, 19.989], [7.149, 5.144, 15.86], [6.813, 6.157, 17.689], [5.14, 2.394, 17.819], [2.244, 5.686, 13.744], [0.599, 8.667, 14.914]]}, "structure_after_r2SCAN": {"cell_angstrom": [10.5, 10.5, 29.0], "elements": "Si O Si Si Si O O O O Si O O Si O O O O O Si O O Si O O Si Si O Si O Si O O O O Si O O Si O Si O O O Si Si O Si Si Si O Si O O O Si O O O O O O O O Si O O O O O Si O O O Hf Hf Hf Hf Hf Hf O Hf O Hf O O O O O Hf Hf O O O O Hf O O O Hf O O O O O Hf O O O O Hf Hf Hf Hf O O O O O O O O Hf O Hf O O O Hf O O O O Hf O O O O Hf O Hf O O Hf O Ti Ag Ag Ag O Ag O O O O Ti O Ag Ag O", "tags": "111101100011101111100011001001100010010001111001001111000110010000110111121221211111212122211222211112121211212212112211112112211122112222221222111111111111111", "positions_angstrom": [[8.261, 8.849, 12.284], [8.972, 10.25, 12.091], [5.887, 8.501, 14.335], [2.257, 7.2, 9.69], [8.864, 7.868, 6.573], [10.431, 1.85, 12.043], [1.32, 5.984, 10.192], [5.533, 2.681, 6.91], [7.373, 4.471, 6.27], [2.384, 2.802, 9.126], [5.301, 7.164, 11.686], [9.475, 4.469, 10.436], [5.355, 5.514, 11.909], [10.433, 10.126, 8.801], [4.779, 9.989, 10.702], [8.786, 1.296, 9.977], [8.012, 8.22, 10.803], [3.229, 1.623, 9.931], [7.377, 7.567, 9.456], [9.747, 3.645, 5.621], [7.304, 3.575, 8.714], [9.928, 2.061, 6.001], [4.636, 5.128, 13.282], [9.331, 7.833, 13.017], [4.35, 5.27, 9.03], [6.373, 3.944, 7.42], [2.999, 8.23, 10.744], [0.784, 9.171, 7.789], [3.167, 4.187, 8.911], [10.085, 5.304, 15.544], [0.739, 4.746, 12.363], [6.188, 0.344, 5.891], [8.029, 0.079, 7.737], [1.421, 7.861, 8.474], [0.61, 4.599, 10.779], [2.064, 2.247, 7.662], [4.922, 0.519, 8.244], [6.292, 2.744, 11.782], [10.311, 8.581, 6.652], [8.949, 4.845, 6.403], [3.718, 6.763, 9.109], [0.365, 6.563, 14.79], [4.402, 8.769, 13.878], [8.428, 4.68, 9.217], [4.713, 0.886, 9.838], [1.906, 10.106, 7.106], [2.13, 1.106, 6.529], [9.011, 1.298, 11.602], [5.07, 1.144, 6.744], [5.334, 5.141, 7.761], [4.703, 8.323, 10.617], [6.98, 9.125, 13.253], [5.788, 1.965, 10.413], [7.513, 5.954, 9.636], [7.746, 10.481, 6.131], [3.649, 1.097, 5.945], [9.071, 6.394, 5.898], [4.778, 4.944, 10.526], [6.656, 4.416, 11.859], [9.815, 1.931, 7.63], [0.899, 1.515, 5.53], [5.031, 2.659, 12.792], [9.45, 4.824, 7.96], [9.256, 0.728, 8.569], [8.181, 7.773, 8.058], [7.981, 8.925, 5.691], [0.637, 4.176, 15.93], [7.724, 2.107, 12.198], [8.751, 1.072, 5.414], [10.142, 8.006, 14.445], [5.842, 8.09, 9.401], [1.157, 3.26, 10.041], [9.17, 4.483, 19.168], [7.372, 9.728, 22.839], [9.151, 7.907, 17.583], [9.122, 7.144, 21.74], [5.62, 1.892, 21.737], [3.95, 5.55, 19.127], [5.62, 7.141, 21.741], [7.776, 9.312, 18.052], [7.474, 5.535, 19.185], [7.133, 1.469, 17.46], [2.136, 2.898, 16.771], [9.139, 1.207, 19.591], [2.119, 11.022, 23.208], [0.606, 1.64, 17.404], [0.375, 5.735, 21.261], [5.704, 4.569, 19.009], [0.371, 9.73, 22.84], [2.12, 7.142, 21.744], [0.367, 10.984, 21.256], [2.087, 9.663, 19.429], [3.77, 9.426, 17.521], [3.869, 10.979, 21.253], [0.371, 4.478, 22.842], [7.372, 3.005, 21.45], [2.118, 3.328, 23.265], [3.566, 1.734, 17.52], [0.404, 5.471, 19.102], [6.439, 6.983, 14.612], [5.556, 1.632, 19.656], [9.122, 8.579, 23.267], [5.847, 1.848, 14.982], [5.62, 11.02, 23.21], [7.244, 10.967, 19.158], [0.372, 8.26, 21.449], [8.746, 4.979, 14.641], [3.458, 3.56, 15.296], [9.119, 11.021, 23.214], [3.841, 10.976, 19.071], [9.122, 1.892, 21.739], [3.871, 9.728, 22.838], [2.2, 8.208, 18.117], [2.12, 8.582, 23.268], [0.588, 6.984, 17.745], [6.198, 4.485, 15.675], [7.373, 10.978, 21.254], [3.87, 8.254, 21.452], [5.55, 9.7, 19.25], [0.228, 9.526, 17.572], [5.62, 7.013, 19.602], [0.247, 10.768, 15.831], [0.37, 3.012, 21.447], [7.082, 11.119, 15.742], [2.154, 4.461, 18.426], [7.372, 8.255, 21.45], [9.118, 5.77, 23.211], [5.557, 8.309, 17.867], [9.135, 5.834, 16.797], [9.046, 8.275, 15.61], [5.621, 3.328, 23.264], [3.867, 5.727, 21.258], [0.521, 0.572, 19.133], [2.097, 1.687, 19.671], [7.368, 5.729, 21.256], [3.87, 3.005, 21.45], [5.619, 5.77, 23.214], [3.869, 4.477, 22.841], [9.122, 3.329, 23.267], [2.118, 1.894, 21.736], [8.989, 0.785, 15.256], [5.621, 8.579, 23.264], [7.371, 4.476, 22.839], [2.12, 5.771, 23.22], [5.023, 3.49, 14.477], [3.289, 10.436, 14.491], [1.237, 2.941, 13.587], [1.703, 11.03, 12.227], [1.799, 1.376, 15.194], [8.75, 5.461, 12.483], [9.062, 7.027, 19.519], [3.904, 6.925, 17.675], [6.147, 9.253, 15.829], [2.198, 6.838, 19.662], [7.339, 5.819, 15.675], [7.064, 6.772, 17.43], [5.394, 3.062, 17.466], [2.436, 5.558, 13.474], [0.677, 9.249, 14.488]]}, "run_times": ["melt and quench of 2 cells with the learned potential PET-MAD, 64 runs (159 atoms): 2,038 to 5,096 s each on 4 vCPUs (AMD EPYC, Intel Xeon).", "r²SCAN relaxation, 122 runs (159 atoms): 91 to 1,051 s each on 16 vCPUs (AMD EPYC, Intel Xeon).", "HSE06 single point, 4 runs (159 atoms): 439 to 852 s each on 16 vCPUs (AMD EPYC, Intel Xeon)."]}